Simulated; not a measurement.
{"formula": "C11H12Cl4CuN2", "space_group": "C2/c", "property": "electric field gradients and quadrupole couplings", "method": {"name": "r²SCAN+rVV10", "program": "dft", "known_error": "In our tests on 74 crystals, none a known magnet or with a U, 83 quadrupole couplings lay typically 10% from the measured ones, but small ones can be far off, and in four salts with nearly degenerate d orbitals Fe's Mössbauer splittings were mostly 1.6 to 3 times too large."}, "notes": ["The gradients are for atoms at rest. Vzz is the tensor's principal value of largest size. A coupling is the size of eQVzz/h, for the isotope's tabulated quadrupole moment Q (Stone, IAEA, INDC(NDS)-0833, 2021). A site's number counts its element's sites in the structure's order.", "The gradients are those of the magnetic state, whose order, uneven filling of the orbitals or slight distortion can give a site a gradient or an asymmetry that the structure's symmetry forbids. Where it makes a site's atoms differ, the largest is given. An NQR line leaves out the hyperfine field of that order, which would split it.", "Our tests had no ²H, and no ¹⁴N in a molecule. Where water or a CH₃, NH₃ or NH₄ group turns, a measured coupling is an average, and can be far smaller.", "The remaining notes are on the crystal's structure and ground state.", "r²SCAN binds monovalent Cu in halides too weakly against divalent Cu and the metal, by 0.3 to 0.5 eV for each Cu atom in our tests against measurement. So it makes the real CuCl, CuBr and CuI unstable, and halides with less Cu too stable.", "Without a U, the gap in r²SCAN+rVV10 of a compound with moments on an open d shell can be several times too narrow.", "r²SCAN+rVV10 can choose the wrong magnetic order, or give one to a crystal that really has none."], "caution": "The crystal's structure or ground state is in some doubt; see the notes after the results.", "structure": {"cell": {"a": 9.6, "b": 9.782, "c": 14.878, "beta": 101.48}, "sites": [["N", "8f", 0.0357, 0.0125, 0.3326], ["H", "8f", 0.0913, 0.1358, 0.7452], ["H", "8f", 0.1186, 0.2306, 0.0458], ["H", "8f", 0.1198, 0.211, 0.5572], ["H", "8f", 0.1686, 0.0931, 0.1895], ["H", "8f", 0.1969, 0.4405, 0.489], ["H", "8f", 0.2406, 0.064, 0.8597], ["Cu", "4e", 0, 0.4953, 0.25], ["C", "4e", 0, 0.9276, 0.25], ["C", "8f", 0.036, 0.1675, 0.0641], ["C", "8f", 0.0656, 0.093, 0.1442], ["C", "8f", 0.0968, 0.1562, 0.4926], ["C", "8f", 0.1673, 0.0023, 0.3856], ["C", "8f", 0.1996, 0.0726, 0.4671], ["Cl", "8f", 0.0702, 0.3571, 0.8662], ["Cl", "8f", 0.1737, 0.3405, 0.2925]], "relaxed_in": "r²SCAN+rVV10", "starting_structure": "a measured one from the Crystallography Open Database"}, "values": {"sites": {"N": {"Vzz_1e21_V_per_m2": -2.8, "asymmetry": 0.3, "isotope": "14N", "quadrupole_coupling_size_MHz": 1.38, "highest_NQR_line_MHz": 1.14}, "H1": {"Vzz_1e21_V_per_m2": 2.51, "asymmetry": 0.1, "isotope": "2H", "quadrupole_coupling_size_MHz": 0.174, "highest_NQR_line_MHz": 0.135}, "H2": {"Vzz_1e21_V_per_m2": 2.86, "asymmetry": 0.04, "isotope": "2H", "quadrupole_coupling_size_MHz": 0.197, "highest_NQR_line_MHz": 0.15}, "H3": {"Vzz_1e21_V_per_m2": 2.72, "asymmetry": 0.01, "isotope": "2H", "quadrupole_coupling_size_MHz": 0.188, "highest_NQR_line_MHz": 0.142}, "H4": {"Vzz_1e21_V_per_m2": 2.76, "asymmetry": 0.11, "isotope": "2H", "quadrupole_coupling_size_MHz": 0.191, "highest_NQR_line_MHz": 0.148}, "H5": {"Vzz_1e21_V_per_m2": 2.77, "asymmetry": 0.05, "isotope": "2H", "quadrupole_coupling_size_MHz": 0.191, "highest_NQR_line_MHz": 0.146}, "H6": {"Vzz_1e21_V_per_m2": 2.7, "asymmetry": 0.1, "isotope": "2H", "quadrupole_coupling_size_MHz": 0.186, "highest_NQR_line_MHz": 0.144}, "Cu": {"Vzz_1e21_V_per_m2": -14.1, "asymmetry": 0.0, "Vzz_axis": "at 67° to its shortest bond (to Cl)", "isotope": "63Cu", "quadrupole_coupling_size_MHz": 75.0, "highest_NQR_line_MHz": 37.5}, "C1": {"Vzz_1e21_V_per_m2": -4.77, "asymmetry": 0.77}, "C2": {"Vzz_1e21_V_per_m2": 3.22, "asymmetry": 0.19}, "C3": {"Vzz_1e21_V_per_m2": -3.78, "asymmetry": 0.67}, "C4": {"Vzz_1e21_V_per_m2": 4.62, "asymmetry": 0.13}, "C5": {"Vzz_1e21_V_per_m2": -3.63, "asymmetry": 0.52}, "C6": {"Vzz_1e21_V_per_m2": 3.34, "asymmetry": 0.24}, "Cl1": {"Vzz_1e21_V_per_m2": 12.4, "asymmetry": 0.34, "isotope": "35Cl", "quadrupole_coupling_size_MHz": 24.4, "highest_NQR_line_MHz": 12.4}, "Cl2": {"Vzz_1e21_V_per_m2": 12.0, "asymmetry": 0.3, "isotope": "35Cl", "quadrupole_coupling_size_MHz": 23.7, "highest_NQR_line_MHz": 12.0}}}, "ground_state": {"method": "r²SCAN+rVV10", "program": "dft", "energy_above_hull_meV_per_atom": 210, "magnetic_order": "ferromagnetic", "kind_of_order_is_decided_in_this_method": false}, "notes_on_the_results": {"notes": ["By Löwdin's projections, Cu's d orbitals hold 9.41 electrons, and dxy + dx²−y² − (dxz + dyz)/2 − dz² is −0.53, with z along the axis of Vzz. These counts move charge from anions to cations, so they compare only between sites with like neighbours, and to about 0.03 electron. A positive imbalance makes Vzz more positive, but uneven p orbitals, which aren't counted, often outweigh it.", "The remaining notes are on the crystal's structure and ground state.", "Its volume ends 5% smaller than in the measured structure from which it began. The calculation leaves out thermal and zero-point expansion.", "The magnetic order is undecided, since the lowest states are too close to rank with confidence."]}, "run_times": {"this_property": ["r²SCAN+rVV10 single point with electric field gradients (60 atoms, 72 k-points, spin-polarised): 1.8 min on 16 vCPUs (Intel Xeon).", "r²SCAN+rVV10 single point (60 atoms, 72 k-points, spin-polarised): 2.1 min on 16 vCPUs (Intel Xeon).", "Together these used 63 vCPU-minutes."]}}